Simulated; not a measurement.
{"formula": "Sr2ZnNbO6", "space_group": "C2/m", "property": "magnetocrystalline anisotropy and orbital moments", "method": {"name": "r²SCAN with spin–orbit coupling, by second variation with a local stand-in for r²SCAN's exchange–correlation kernel in the spins' response", "program": "dft", "known_error": "On 20 ferromagnetic metals in our tests, given their measured structures and orders, it had the measured easy direction for 15 and the anisotropy constant within a factor of two for 10, but another order can reverse its sign."}, "notes": ["These values belong to the calculated collinear order, which may well not be the real one, and another order would have others.", "The finest k-mesh has 2,744 points, with 79 empty bands and a smearing of 0.1 eV.", "An element's sites are numbered as they come in the structure.", "The remaining notes are on the crystal's structure and ground state.", "Without a U, r²SCAN can turn an insulating oxide or halide with moments into a metal.", "r²SCAN can give a metal moments that are too large, or that the real one lacks, and can choose the wrong order."], "values": {"anisotropy_constant_MJ_per_m3": null}, "structure": {"cell": {"a": 9.73, "b": 5.605, "c": 5.65, "beta": 125.48}, "sites": [["Sr", "4i", 0.2507, 0, 0.7532], ["Zn", "2a", 0, 0, 0], ["Nb", "2d", 0, 0.5, 0.5], ["O", "4i", 0.2536, 0, 0.3037], ["O", "8j", 0.0261, 0.2529, 0.7721]], "relaxed_in": "r²SCAN", "starting_structure": "a calculated one from the Open Quantum Materials Database"}, "ground_state": {"method": "r²SCAN", "program": "dft", "energy_above_hull_meV_per_atom": 69, "magnetic_order": "ferromagnetic", "kind_of_order_is_decided_in_this_method": false}, "notes_on_the_results": {"notes": ["None of the figures below is given as a value, since it is an oxide or a halide that comes out as a metal, which is often false and then spoils the anisotropy.", "Spin–orbit coupling is added to the collinear state by second variation. In r²SCAN the spin moments within atomic spheres are Zn 0.15, O1 0.15, O2 0.14 μB. The net spin moment gives μ₀M = 0.09 T.", "The easiest direction comes out as b. Spins along [0.07 0 1] cost 0.0001 meV per magnetic atom more, and along [1 0 0.86], the hardest, 0.0051. The barrier between the first two is K = 0.0001 MJ/m³, to within about 0.0034 from the k-points and their smearing.", "Orbital moments within atomic spheres, in second variation, with the spins along b and then along [0.07 0 1], and positive where parallel to the atom's spin: Zn 0.010 and 0.010 μB."]}, "run_times": {"this_property": ["r²SCAN single point with force-theorem magnetic anisotropy, 2 runs (10 atoms, 7×7×7 k-mesh, spin-polarised): 39 s and 1.9 min (14×14×14 k-mesh for the non-self-consistent bands) on 16 vCPUs (AMD EPYC).", "pymatgen, Ewald sums of magnetic dipoles: 1 s on 4 vCPUs (AMD EPYC).", "Together these used 40 vCPU-minutes."]}}